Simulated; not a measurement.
{"formula": "Ag(NO3)2", "space_group": "C2/c", "property": "dielectric response", "method": {"name": "PBEsol+U (U = 5 eV on Ag) perturbation theory, at 0 K", "program": "dft", "known_error": "In our tests of PBEsol on magnetic insulators, nearly all with a U, the electronic permittivity was typically 17% above the measured one (17 crystals, whose mean errors ran from 5 to 40%), and the static one typically 15% off, mostly too high, and at worst by about 43% (19, many measured at room temperature), but no tested crystal had a moment on a 4d or 5d metal."}, "notes": ["The remaining notes are on the crystal's structure and ground state.", "A non-collinear magnetic order, of which none was calculated, may be lower.", "Without a U, the gap in r²SCAN+rVV10 of a compound with moments on an open d shell can be several times too narrow.", "r²SCAN+rVV10 can choose the wrong magnetic order, or give one to a crystal that really has none."], "caution": "The crystal's structure or ground state is in some doubt; see the notes after the results.", "structure": {"cell": {"a": 8.279, "b": 9.443, "c": 7.256, "beta": 120.66}, "sites": [["Ag", "4e", 0, 0.0916, 0.25], ["N", "8f", 0.2396, 0.3442, 0.2069], ["O", "8f", 0.1246, 0.0755, 0.6604], ["O", "8f", 0.1449, 0.3715, 0.0185], ["O", "8f", 0.2212, 0.237, 0.2975]], "relaxed_in": "r²SCAN+rVV10", "starting_structure": "a calculated one from the Alexandria database"}, "values": {"static_permittivity": null, "electronic_permittivity": null, "ionic_permittivity": null, "refractive_index": null, "principal_refractive_indices": null, "birefringence": null, "reflectance_below_the_gap": null, "electronic_polarisability_Å3_per_formula_unit": null, "static_permittivity_tensor": null, "electronic_permittivity_tensor": null, "born_charges_e": null, "infrared_active_frequencies_cm-1": null, "permittivity_that_each_adds": null, "other_optical_frequencies_cm-1": null, "highest_polar_longitudinal_frequency_cm-1": null}, "ground_state": {"method": "r²SCAN+rVV10", "program": "dft", "energy_above_hull_meV_per_atom": 52, "magnetic_order": "antiferromagnetic"}, "notes_on_the_results": {"notes": ["No permittivity is given. In r²SCAN+rVV10 the gap is under 0.3 eV, so the crystal was relaxed again in PBEsol+U, with a U of 5 eV on Ag. These results are for that crystal, and the structure that is given is the one from which it began. The new cell is 12.8% larger. In PBEsol+U the crystal has no gap, so it screens a steady field completely.", "The remaining notes are on the crystal's structure and ground state.", "The crystal's strongest bonds, judged by their lengths, formed layers before its relaxation, and now form a three-dimensional network.", "The crystal lies 52 meV per atom above another structure of this formula, one built by analogy with a form of PdN₂O₆, in space group P2_1/c."]}, "run_times": {"this_property": ["PBEsol+U single point, 2 runs (36 atoms, 20 k-points, spin-polarised): 22 to 24 s each on 4 vCPUs (Intel Xeon).", "PBEsol+U single point (18 atoms, 336 k-points): 6 s on 16 vCPUs (AMD EPYC).", "PBEsol+U search for the lowest filling of the orbitals (36 atoms, 6 k-points, spin-polarised, light settings): 25 s on 4 vCPUs (Intel Xeon).", "PBEsol+U relaxation, 4 runs (36 atoms): from 50 s (168 k-points, 3 steps) to 2.5 min (90 k-points, spin-polarised, 9 steps) on 16 vCPUs (Intel Xeon), summing to 7.1 min.", "PBEsol+U single point with band energies (18 atoms, 336 k-points, bands at 222 k-points): 37 s on 16 vCPUs (Intel Xeon).", "Together these used 2.2 vCPU-hours."]}}